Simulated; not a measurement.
{"formula": "Sc5ZnGa4", "space_group": "P4/mmm", "property": "electric field gradients and quadrupole couplings", "method": {"name": "r²SCAN", "program": "dft", "known_error": "In our tests on 74 crystals, 83 quadrupole couplings of various elements lay typically 10% from the measured ones, and within 25% four times in five, though small ones can be far off."}, "notes": ["The gradients are for atoms at rest. Vzz is the tensor's principal value of largest size. A coupling is the size of eQVzz/h, for the isotope's tabulated quadrupole moment Q (Stone, IAEA, INDC(NDS)-0833, 2021). A site's number counts its element's sites in the structure's order."], "caution": "Some of these results are doubtful; see the notes after them.", "values": {"sites": {"Sc1": {"Vzz_1e21_V_per_m2": -0.02}, "Sc2": {"Vzz_1e21_V_per_m2": -0.15, "asymmetry": 0.0, "isotope": "45Sc", "quadrupole_coupling_size_MHz": 0.788, "highest_NQR_line_MHz": 0.169}, "Sc3": {"Vzz_1e21_V_per_m2": 0.05, "asymmetry": 0.0, "isotope": "45Sc", "quadrupole_coupling_size_MHz": 0.26, "highest_NQR_line_MHz": 0.056}, "Zn": {"Vzz_1e21_V_per_m2": 2.25, "asymmetry": 0.0, "isotope": "67Zn", "quadrupole_coupling_size_MHz": 6.64, "highest_NQR_line_MHz": 1.99}, "Ga1": {"Vzz_1e21_V_per_m2": -0.19, "asymmetry": 0.0, "Vzz_axis": "along c", "isotope": "69Ga", "quadrupole_coupling_size_MHz": 0.79, "highest_NQR_line_MHz": 0.395}, "Ga2": {"Vzz_1e21_V_per_m2": -1.56, "asymmetry": 0.0, "Vzz_axis": "along c", "isotope": "69Ga", "quadrupole_coupling_size_MHz": 6.47, "highest_NQR_line_MHz": 3.24}}}, "structure": {"cell": {"a": 3.337, "c": 16.663}, "sites": [["Sc", "1a", 0, 0, 0], ["Sc", "2g", 0, 0, 0.2007], ["Sc", "2g", 0, 0, 0.4015], ["Zn", "1d", 0.5, 0.5, 0.5], ["Ga", "2h", 0.5, 0.5, 0.1005], ["Ga", "2h", 0.5, 0.5, 0.303]], "relaxed_in": "r²SCAN", "starting_structure": "a calculated one from the Alexandria database"}, "ground_state": {"method": "r²SCAN", "program": "dft", "energy_above_hull_meV_per_atom": 45, "magnetic_order": "none"}, "notes_on_the_results": {"notes": ["At Ga1, a coarser mesh of k-points changes the gradient by 15%.", "By Löwdin's projections, Ga1's p orbital along the axis of Vzz holds 0.84 electrons, and the two across it 0.83 each on average; Ga2's p orbital along the axis of Vzz holds 0.94 electrons, and the two across it 0.84 each on average. These counts move charge from anions to cations, so they compare only between sites with like neighbours, and to about 0.03 electron. In our tests an imbalance of under 0.2 electron followed the gradient poorly.", "At Sc1, Sc2, Sc3 and Zn, a coarser mesh of k-points may change the gradient by up to a quarter, or by 0.04 × 10²¹ V/m² where it is small.", "At Sc1 the asymmetry comes out as 0.00, and 45Sc's coupling and highest NQR line as 0.081 and 0.017 MHz. Only Vzz is given as a value, and it shows only that the gradient is near zero, since in a metal so small a one may be mostly the k-mesh's noise."]}, "run_times": {"this_property": ["r²SCAN single point with electric field gradients (10 atoms, 2,166 k-points): 20 s on 16 vCPUs (AMD EPYC).", "r²SCAN single point with electric field gradients (10 atoms, 1,024 k-points): 22 s on 4 vCPUs (AMD EPYC).", "r²SCAN single point (10 atoms, 484 k-points): 29 s on 4 vCPUs (AMD EPYC).", "Together these used 8.7 vCPU-minutes."]}}